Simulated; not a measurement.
{"formula": "Rb3LiSc2Cl9", "space_group": "P-3m1", "property": "electric field gradients and quadrupole couplings", "method": {"name": "r²SCAN+rVV10", "program": "dft", "known_error": "In our tests on 74 crystals, none a known magnet or with a U, 83 quadrupole couplings lay typically 10% from the measured ones, but small ones can be far off, and in four salts with nearly degenerate d orbitals Fe's Mössbauer splittings were mostly 1.6 to 3 times too large."}, "notes": ["The gradients are for atoms at rest. Vzz is the tensor's principal value of largest size. A coupling is the size of eQVzz/h, for the isotope's tabulated quadrupole moment Q (Stone, IAEA, INDC(NDS)-0833, 2021). A site's number counts its element's sites in the structure's order.", "The gradients are those of the magnetic state, whose order, uneven filling of the orbitals or slight distortion can give a site a gradient or an asymmetry that the structure's symmetry forbids. Where it makes a site's atoms differ, the largest is given. An NQR line leaves out the hyperfine field of that order, which would split it.", "The remaining notes are on the crystal's structure and ground state.", "Without a U, r²SCAN+rVV10 can turn an insulating oxide or halide with moments into a metal.", "r²SCAN+rVV10 can give a metal moments that are too large, or that the real one lacks, and can choose the wrong order."], "caution": "Some of these results are doubtful; see the notes after them.", "structure": {"cell": {"a": 7.133, "c": 8.693}, "sites": [["Rb", "1a", 0, 0, 0], ["Rb", "2d", "1/3", "2/3", 0.3453], ["Li", "1b", 0, 0, 0.5], ["Sc", "2d", "1/3", "2/3", 0.8267], ["Cl", "3e", 0.5, 0, 0], ["Cl", "6i", 0.166, 0.834, 0.6695]], "relaxed_in": "r²SCAN+rVV10", "starting_structure": "a calculated one from the Alexandria database"}, "values": {"sites": {"Rb1": {"Vzz_1e21_V_per_m2": -1.46, "asymmetry": 0.0, "isotope": "87Rb", "quadrupole_coupling_size_MHz": 4.73, "highest_NQR_line_MHz": 2.36}, "Rb2": {"Vzz_1e21_V_per_m2": 0.48, "asymmetry": 0.0, "isotope": "87Rb", "quadrupole_coupling_size_MHz": 1.54, "highest_NQR_line_MHz": 0.768}, "Li": {"Vzz_1e21_V_per_m2": 0.0}, "Sc": {"Vzz_1e21_V_per_m2": -1.47, "asymmetry": 0.0, "isotope": "45Sc", "quadrupole_coupling_size_MHz": 7.83, "highest_NQR_line_MHz": 1.68}, "Cl1": {"Vzz_1e21_V_per_m2": 6.55, "asymmetry": 0.05, "Vzz_axis": "towards a neighbouring Sc", "isotope": "35Cl", "quadrupole_coupling_size_MHz": 12.9, "highest_NQR_line_MHz": 6.47}, "Cl2": {"Vzz_1e21_V_per_m2": 4.83, "asymmetry": 0.06, "Vzz_axis": "along its bonds to Li and Sc", "isotope": "35Cl", "quadrupole_coupling_size_MHz": 9.55, "highest_NQR_line_MHz": 4.78}}}, "ground_state": {"method": "r²SCAN+rVV10", "program": "dft", "energy_above_hull_meV_per_atom": 17, "magnetic_order": "ferromagnetic", "kind_of_order_is_decided_in_this_method": false}, "notes_on_the_results": {"notes": ["By Löwdin's projections, Cl1's p orbital along the axis of Vzz holds 1.78 electrons, and the two across it 1.91 each on average; Cl2's p orbital along the axis of Vzz holds 1.82 electrons, and the two across it 1.92 each on average. These counts move charge from anions to cations, so they compare only between sites with like neighbours, and to about 0.03 electron. In our tests an imbalance of under 0.2 electron followed the gradient poorly.", "At Li, Vzz is under 0.005 in size, and is counted as zero.", "At Rb1, Rb2 and Sc, a coarser mesh of k-points may change the gradient by up to a quarter, or by 0.04 × 10²¹ V/m² where it is small.", "The remaining notes are on the crystal's structure and ground state.", "The magnetic order is undecided, since the lowest states are too close to rank with confidence.", "The Sc ions lie on a symmetry axis and, by a rough count from the net moment, may have their d level partly filled. Uniform strains that split it led to no clearly lower state, but no run started from a Jahn–Teller distortion that alternates from ion to ion. So r²SCAN+rVV10 could have missed a gap that needs such a distortion, or an order of the orbitals or charges.", "The ground state's Fermi level lies about 0.4 eV above a gap of about 4.0 eV, with 1 electron between them for every 15 atoms."]}, "run_times": {"this_property": ["r²SCAN+rVV10 single point with electric field gradients, 2 runs (15 atoms, spin-polarised): 69 s (486 k-points) and 1.7 min (288 k-points) on 16 vCPUs.", "r²SCAN+rVV10 single point (15 atoms, 288 k-points, spin-polarised): 62 s on 16 vCPUs (Intel Xeon).", "Together these used 62 vCPU-minutes."]}}